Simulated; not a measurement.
{"reaction": "[VO₂F(OH)]⁻ + HF ⇌ [VO₂F₂]⁻ + H₂O", "what": "Exchange of hydroxide, oxide or water for HF, to give V(V) with 2 × fluoride, at a net charge of −1", "ligand": {"name": "fluoride", "as_a_neutral_molecule": "HF", "SMILES_without_its_movable_protons,_and_with_its_donors_numbered": "[F-:1]"}, "about": "An equilibrium in water at 25 °C and infinite dilution, of the sort that decides what wet etches, cleans and polishes dissolve and keep in solution. A complex here has one central atom, and is given in its lowest form found, with whatever number of bound waters that has. Ions and ligands are crossed to fill series, so many of these species would really precipitate, polymerise or react further, or form too slowly to be seen, and none of that is considered.", "series": ["Exchange of hydroxide, oxide or water for HF, to give M(V) with 2 × fluoride, at a net charge of −1", "Exchange of hydroxide, oxide or water for L, with a charge of 0, to give V(V) with 2 × L, at a net charge of −1", "Exchange of hydroxide, oxide or water for HF, to give V(V) with n × fluoride, at a net charge of −1", "Exchange of hydroxide, oxide or water for HF, to give V(V) with 2 × fluoride, at a net charge of q"], "method": {"solvent": "There are two models of the water, both inside a continuum. The fuller one gives each solute 12 explicit outer waters, beyond any that are bound to its centre. The other has no outer waters. The continuum has no hydrogen bonds, and hydrates small or highly charged ions too weakly, so without outer waters a reaction that neutralises charge is often too favourable by many powers of ten.", "structures": "The learned potential OrbMol-v2, with a cheap continuum and corrections from DFT, searched the number of bound waters, the donors, the protons' places, the shape and the conformation. The lowest forms were then relaxed in B3LYP-D4 by PySCF, in C-PCM water with SMD's radii, with def2-SVP on H to F, def2-TZVP on heavier atoms (less the main groups' f functions), and diffuse functions on N, chalcogens and halogens. They were ranked by their free energy in ωB97M-V, the main method, less 8 kJ/mol for each bound water, which is our estimate of its gain from outer waters. The lowest was given outer waters, as were any close second and any likely form with one or two more bound waters, which may last only among outer ones. The lowest of those was then taken, by that method and the potential's vibrations, or by DFT's own where those were in doubt. It's used in every method. The model with no outer waters uses the form from which that cluster was begun, which needn't be its own lowest. Except under its clusters, a species is described below as it is with no outer waters.", "outer_waters": "The learned potential searched about 250 arrangements of the outer waters on that form, and B3LYP-D4 relaxed the whole of the likeliest cluster in which the solute keeps its protons and ligands. Its vibrations are from one-sided differences of DFT's forces, less the potential's estimate of their anharmonic error. A solute X has the chemical potential of X(H₂O)₁₂, less that of (H₂O)₁₂ at a twelfth of the liquid's concentration. One minimum so stands for the liquid's many arrangements. Bound waters may come off as it relaxes, which leaves more than 12 outer ones, and those further ones are subtracted at water's own chemical potential. The solute's conformation isn't searched again among the waters, so it may keep an inner hydrogen bond that they would really open. A free ligand, or an ion with only water's ligands, usually has the mean of two or three independent searches. Any CCSD(T) value with outer waters is ωB97M-V's, plus what CCSD(T) changes in the reaction without them, in which each proton is for this counted as H₃O⁺ less H₂O. There is none if a species has another form among the waters.", "free_energies": "All methods share the terms for nuclear motion: a rigid rotor with B3LYP-D4's unscaled harmonic vibrations, from differences of its forces, with Grimme's free-rotor entropy for modes under about 100 cm⁻¹. Small imaginary wavenumbers, which waters' nearly free turns often give, count as real. The terms include the spin's multiplicity and the symmetry number, which for a complex and its clusters is that of its donors on the nearest ideal polyhedron, halved if it's chiral and its ligand isn't. A linear complex has the whole molecule's, if that is larger. Other forms, conformers and orbital degeneracy aren't counted. Solutes are at 1 mol/L, and water is the pure liquid.", "stand_ins": "So it searched again, with a closed-shell element standing in for the centre, for the forms and outer waters of [VO₂F(OH)]⁻, and for the forms and outer waters of [VO₂F₂]⁻. DFT relaxed both results with the real element, and the second was taken if it was clearly lower or a new form.", "energies": "Final energies are single points by PySCF, in the def2-TZVPD basis with density fitting, in SMD's continuum of water at 25 °C, with SMD18's radii for Br and I and at least 2 Å for each metal. Elements past Kr have def2's scalar-relativistic core potentials, and there is no other relativity, no spin–orbit coupling and no counterpoise correction. The second continuum is C-PCM, with 1.2 times the van der Waals radii (1.32 Å for H, and at least 2.4 Å for metals) and no surface tensions. The values in a vacuum are on the same structures. There most ions with two or more negative charges don't bind their last electrons, which only the basis holds in. CCSD(T) is a composite estimate of its basis limit in a vacuum, with ωB97M-V's solvation energy added: Hartree–Fock in quadruple zeta, MP2's correlation extrapolated from triple and quadruple zeta (both by PySCF), and Psi4's DLPNO-CCSD(T) less its local MP2 in triple zeta, with its normal cut-offs, but for a tight one on pairs and looser ones on triples. The bases are jun-cc-pV(n+d)Z for H, B to F and Al to Cl, cc-pwCVnZ for the d block, and aug-cc-pwCVnZ less its highest diffuse shell for the heavier p block, with core potentials from Cu on. The d block's outer cores and the heavier p block's d shells are correlated, and other cores are frozen. On 14 small reactions of ours, the local approximation was 0.014 eV (0.6% of their mean size) from canonical CCSD(T) on average, and at most 0.04 eV (3%), and bound every complex a little too weakly. The local approximation can err more for a metal's oxo ions than for other species. On seven such reactions it was within 0.04 eV of canonical CCSD(T) for four, and off by 1.0, 2.2 and 2.3 powers of ten for the rest, the last being for HMnO₄'s pKa with no outer waters, which it puts at −2.0 against the canonical −4.3 (about 50% off).", "water": "With outer waters, a water molecule's chemical potential is the step from (H₂O)₁₂ to (H₂O)₁₃, by the means of about 16 searches of each. Without them, it's that of one molecule in the continuum, at 55.34 mol/L.", "properties": "Charges, spins and Wiberg's bond orders are of ωB97M-V's orbitals in SMD, in intrinsic atomic orbitals that are built on the free atoms' Hartree–Fock orbitals. The frontier levels are that calculation's too, where the lowest empty one is often a diffuse state, and the dipole is about the centre of mass.", "tests": "Of 464 species that were searched again with twice the starts, 13 came out over 14 kJ/mol lower with outer waters, which is 2.5 powers of ten in a constant, and 13 as much higher. The largest fall was 25 kJ/mol. Of 925 searches of outer waters on ions that had several, 1 ended over 25 kJ/mol above their middle one, or the lower of two. Such a stray is left out, but wouldn't be noticed in a complex with a ligand, which nearly always has only one. In 189 reactions with no outer waters, ωB97M-V/def2-QZVPPD was 2.9 kJ/mol from the main method on average (4.2% of their free energies' mean size). In 189 reactions with no outer waters, ωB97M-V by Psi4 was 0.9 kJ/mol from the main method on average (1.3% of their free energies' mean size).", "runs": "The runs below include those on rival forms, whose warnings needn't apply to the forms that are used."}, "doubts": ["Some of these results are doubtful; see the notes after them."], "results": [{"model": "with 12 outer waters", "equation": "[VO₂F(OH)]⁻ + HF ⇌ [VO₂F₂]⁻ + H₂O", "known_error": "We found too few measured constants of this sort to check it. As a rough guide, this is the check of our binding constants. Against 553 binding constants that were measured, or follow from measured constants, ωB97M-V's values with 12 outer waters were 2.5 powers of ten off on average (50% of their mean size), with a mean error of +1.8.", "scatter": "Independent searches of one solute's outer waters scatter by about 6 kJ/mol, which here is a standard deviation of about 1.5 in the value.", "log₁₀ K of exchange": {"ωB97M-V": 1.3, "PBE0-D3(BJ)": -0.4, "r²SCAN-D4": -0.7, "CCSD(T)": 1.1}, "agreement": "The 4 methods differ in sign, and span 2.0, or 154% of ωB97M-V's value. They share the structures and the model of the water, whose errors aren't in that spread."}, {"model": "with no outer waters", "equation": "[VO₂F(OH)]⁻ + HF ⇌ [VO₂F₂]⁻ + H₂O", "known_error": "We found too few measured constants of this sort to check it. As a rough guide, this is the check of our binding constants. Against 553 binding constants that were measured, or follow from measured constants, ωB97M-V's values with no outer waters were 9.3 powers of ten off on average (185% of their mean size), with a mean error of +9.3.", "log₁₀ K of exchange": {"ωB97M-V": 6.5, "PBE0-D3(BJ)": 6.3, "r²SCAN-D4": 6.8, "LC-ωPBE-D3(BJ)": 7.2, "CCSD(T)": 6.3}, "agreement": "The 5 methods agree in sign, and span 0.9, or 14% of ωB97M-V's value. They share the structures and the model of the water, whose errors aren't in that spread.", "in_another_continuum": {"ωB97M-V in C-PCM": 6.7}}], "free_energy's_parts_kJ_per_mol": {"ωB97M-V energy in a vacuum": -66.1, "ωB97M-V SMD solvation": 17.0, "B3LYP-D4 nuclear motion, with spin and symmetry": 11.8, "total with no outer waters": -37.3, "ωB97M-V change to the model with outer waters": 29.7, "total with 12 outer waters": -7.7}, "species": [{"species": "[VO₂F(OH)]⁻", "spin": "singlet", "coordination_number": 4, "shape": "tetrahedral", "bonds_to_the_centre": [{"donor": "F", "B3LYP-D4_lengths_Å": [1.808], "ωB97M-V_bond_orders": [0.6]}, {"donor": "O", "B3LYP-D4_lengths_Å": [1.623, 1.625], "ωB97M-V_bond_orders": [1.72, 1.71]}, {"donor": "OH", "B3LYP-D4_lengths_Å": [1.813], "ωB97M-V_bond_orders": [0.8]}], "ωB97M-V_charges_e": {"V": 1.47, "F": -0.59, "O, on average": -0.72, "OH": -0.44}, "most_positive_proton": {"on": "O", "ωB97M-V_charge_e": 0.41, "B3LYP-D4_bond_length_Å": 0.972}, "ωB97M-V_levels_eV": {"highest filled": -10.399, "lowest empty": 0.685}, "ωB97M-V_dipole_D": 3.96, "ωB97M-V_SMD_solvation_energy_kJ_per_mol": -263.3, "CCSD_T1_diagnostic": 0.0321, "B3LYP-D4_zero_point_energy_kJ_per_mol": 55.7, "symmetry_number": 1, "searched": {"relaxations by the learned potential": 528, "constitutions ranked by DFT": 22, "forms that DFT began to relax": 12}, "its_clusters_with_outer_waters": [{"hydrogen_bonds_given_to_the_outer_waters": 1, "hydrogen_bonds_taken_from_them": 5, "ωB97M-V_charge_on_them_e": -0.16, "B3LYP-D4_bonds_to_the_centre_Å": {"F": [1.797], "O": [1.629, 1.63], "OH": [1.794]}, "ωB97M-V_chemical_potential_less_that_with_no_outer_waters_kJ_per_mol": 7.6}]}, {"species": "HF", "spin": "singlet", "most_positive_proton": {"on": "F", "ωB97M-V_charge_e": 0.511, "B3LYP-D4_bond_length_Å": 0.936}, "ωB97M-V_most_negative_donor's_charge_e": -0.51, "ωB97M-V_levels_eV": {"highest filled": -14.327, "lowest empty": 2.126}, "ωB97M-V_dipole_D": 2.17, "ωB97M-V_SMD_solvation_energy_kJ_per_mol": -17.9, "CCSD_T1_diagnostic": 0.01, "B3LYP-D4_zero_point_energy_kJ_per_mol": 23.4, "symmetry_number": 1, "searched": {"relaxations by the learned potential": 88, "constitutions ranked by DFT": 1, "forms that DFT began to relax": 1}, "its_clusters_with_outer_waters": [{"hydrogen_bonds_given_to_the_outer_waters": 1, "hydrogen_bonds_taken_from_them": 2, "ωB97M-V_charge_on_them_e": 0.17, "ωB97M-V_chemical_potential_less_that_with_no_outer_waters_kJ_per_mol": -12.1}, {"hydrogen_bonds_given_to_the_outer_waters": 1, "hydrogen_bonds_taken_from_them": 1, "ωB97M-V_charge_on_them_e": 0.16, "ωB97M-V_chemical_potential_less_that_with_no_outer_waters_kJ_per_mol": -9.1}, {"hydrogen_bonds_given_to_the_outer_waters": 1, "hydrogen_bonds_taken_from_them": 2, "ωB97M-V_charge_on_them_e": 0.17, "ωB97M-V_chemical_potential_less_that_with_no_outer_waters_kJ_per_mol": -8.6}]}, {"species": "[VO₂F₂]⁻", "spin": "singlet", "coordination_number": 4, "shape": "tetrahedral", "bonds_to_the_centre": [{"donor": "F", "B3LYP-D4_lengths_Å": [1.796, 1.796], "ωB97M-V_bond_orders": [0.63, 0.63]}, {"donor": "O", "B3LYP-D4_lengths_Å": [1.615, 1.615], "ωB97M-V_bond_orders": [1.77, 1.77]}], "ωB97M-V_charges_e": {"V": 1.51, "F, on average": -0.57, "O, on average": -0.69}, "ωB97M-V_levels_eV": {"highest filled": -10.584, "lowest empty": 0.366}, "ωB97M-V_dipole_D": 1.93, "ωB97M-V_SMD_solvation_energy_kJ_per_mol": -233.5, "CCSD_T1_diagnostic": 0.032, "B3LYP-D4_zero_point_energy_kJ_per_mol": 27.0, "symmetry_number": 2, "searched": {"relaxations by the learned potential": 528, "constitutions ranked by DFT": 22, "forms that DFT began to relax": 12}, "other_forms": [{"form": "[VO₂F₂(H₂O)]⁻", "spin": "singlet", "shape": "trigonal bipyramidal", "donors": {"F": 2, "O": 2, "H₂O": 1}, "free_energy_above_it_with_no_outer_waters_kJ_per_mol": {"ωB97M-V": 26.5, "PBE0-D3(BJ)": 30.9, "r²SCAN-D4": 22.6, "LC-ωPBE-D3(BJ)": 32.2}}, {"form": "[VO₂F₂(H₂O)₂]⁻", "spin": "singlet", "shape": "octahedral", "donors": {"F": 2, "O": 2, "H₂O": 2}, "free_energy_above_it_with_no_outer_waters_kJ_per_mol": {"ωB97M-V": 36.0, "PBE0-D3(BJ)": 44.7, "r²SCAN-D4": 29.6, "LC-ωPBE-D3(BJ)": 46.1}}], "B3LYP-D4_harmonic_wavenumbers_cm⁻¹": "171 238 248 267 362 622 650 955 1008", "B3LYP-D4_atoms_Å": "V 0.000 0.000 0.000; F -0.260 1.720 0.445; F -0.724 -0.292 -1.617; O -0.701 -0.961 1.092; O 1.582 -0.320 -0.043", "forms_compared_with_outer_waters": {"about": "Each is from its own search, and as DFT left it. Their free energies are by ωB97M-V and the learned potential's vibrations, and are unsure by about 10 kJ/mol. ", "forms": [{"form": "[VO₂F₂]⁻", "spin": "singlet", "shape": "tetrahedral", "donors": {"F": 2, "O": 2}, "free_energy_kJ_per_mol": 0}, {"form": "[VO₂F₂(H₂O)₂]⁻", "spin": "singlet", "shape": "octahedral", "donors": {"F": 2, "O": 2, "H₂O": 2}, "free_energy_kJ_per_mol": 29}]}, "its_clusters_with_outer_waters": [{"hydrogen_bonds_given_to_the_outer_waters": 0, "hydrogen_bonds_taken_from_them": 7, "ωB97M-V_charge_on_them_e": -0.25, "B3LYP-D4_bonds_to_the_centre_Å": {"F": [1.793, 1.799], "O": [1.613, 1.616]}, "ωB97M-V_chemical_potential_less_that_with_no_outer_waters_kJ_per_mol": 18.3}], "the_first_cluster's_B3LYP-D4_atoms_Å": "V 0.000 0.000 0.000; F -0.769 1.590 0.310; F -0.037 -0.370 -1.761; O -0.797 -1.152 0.799; O 1.535 0.019 0.506; O 0.207 -4.989 0.954; H 1.001 -4.797 0.408; H 0.265 -4.319 1.675; O 2.956 -2.224 1.438; H 2.738 -2.907 0.757; H 2.518 -1.409 1.112; O 3.389 0.958 -1.536; H 2.819 0.714 -0.782; H 3.738 0.092 -1.864; O 4.310 -1.505 -2.376; H 4.692 -1.789 -1.512; H 3.479 -2.007 -2.480; O 2.393 -4.084 -0.503; H 3.170 -4.588 -0.787; H 2.135 -3.523 -1.280; O 1.618 -2.540 -2.608; H 0.858 -3.100 -2.910; H 1.189 -1.719 -2.306; O -1.605 -3.615 -0.595; H -1.000 -4.170 -0.040; H -1.447 -2.712 -0.264; O 5.403 -1.978 0.129; H 4.600 -2.051 0.698; H 5.874 -2.816 0.255; O -0.657 -3.942 -3.140; H -0.556 -4.897 -3.271; H -1.034 -3.844 -2.227; O 0.473 -2.827 2.724; H 1.399 -2.641 2.460; H -0.045 -2.223 2.153; O 1.438 1.581 -3.406; H 2.168 1.400 -2.766; H 0.730 0.990 -3.103; O -3.612 1.506 0.633; H -3.768 0.584 0.888; H -2.645 1.564 0.531"}], "notes_on_the_results": {"doubts": ["[VO₂F(OH)]⁻: CCSD's T1 diagnostic is large, at 0.032, so CCSD(T) is less sure than usual.", "[VO₂F₂]⁻: CCSD's T1 diagnostic is large, at 0.032, so CCSD(T) is less sure than usual."]}, "run_times": ["a search by a learned potential (OrbMol-v2, with a cheap continuum), with single points by B3LYP-D4 in C-PCM water in PySCF, 4 runs (2 to 12 atoms): 18 to 66 s each on 8 vCPUs (AMD EPYC, Intel Xeon).", "relaxation of the likeliest forms by B3LYP-D4 in C-PCM water, in PySCF, 9 runs (2 to 9 atoms): 16 to 164 s each on 4 vCPUs (AMD EPYC, Intel Xeon).", "a search by a learned potential (OrbMol-v2, with a cheap continuum), with single points and forces by B3LYP-D4 in C-PCM water in PySCF, 2 runs (14 to 15 atoms): 151 to 159 s each on 8 vCPUs (AMD EPYC).", "a search by a learned potential (OrbMol-v2, with a cheap continuum and a closed-shell stand-in for the centre), with single points by B3LYP-D4 in C-PCM water in PySCF, 2 runs (11 to 12 atoms): 70 to 77 s each on 8 vCPUs (AMD EPYC).", "a search by a learned potential (OrbMol-v2, with a cheap continuum and a closed-shell stand-in for the centre), with single points and forces by B3LYP-D4 in C-PCM water in PySCF, 2 runs (14 to 15 atoms): 142 to 203 s each on 8 vCPUs (AMD EPYC).", "vibrations by B3LYP-D4 in C-PCM water, in PySCF, 6 runs (2 to 11 atoms): 5 to 327 s each on 4 vCPUs (AMD EPYC, Intel Xeon).", "def2-TZVPD single points in PySCF, in four functionals in SMD water, and in ωB97M-V also in C-PCM and a vacuum, 7 runs (2 to 11 atoms): 9 to 355 s each on 4 vCPUs (AMD EPYC).", "a search for forms with more bound waters by a learned potential (OrbMol-v2, with a cheap continuum), with single points by B3LYP-D4 in C-PCM water in PySCF, 2 runs (12 to 14 atoms): 33 to 40 s each on 8 vCPUs (AMD EPYC).", "a search of outer waters by a learned potential (OrbMol-v2, with a cheap continuum), 6 runs (38 to 47 atoms): 374 to 795 s each on 32 vCPUs (AMD EPYC, Intel Xeon).", "relaxation with outer waters by B3LYP-D4 in C-PCM water, in PySCF, 9 runs (38 to 47 atoms): 313 to 1,505 s each on 16 vCPUs (AMD EPYC, Intel Xeon).", "a search of outer waters by a learned potential (OrbMol-v2, with a cheap continuum), with a closed-shell stand-in for the centre, 3 runs (41 to 47 atoms): 754 to 930 s each on 32 vCPUs (AMD EPYC, Intel Xeon).", "vibrations with outer waters by B3LYP-D4 in C-PCM water, in PySCF, 5 runs (38 to 42 atoms): 856 to 1,439 s each on 32 vCPUs (AMD EPYC).", "def2-TZVPD single points in PySCF, in three functionals in SMD water, 3 runs (41 to 47 atoms): 653 to 969 s each on 16 vCPUs (AMD EPYC).", "def2-TZVPD single points in PySCF, in three functionals in SMD water, 3 runs (38 atoms): 551 to 857 s each on 8 vCPUs (AMD EPYC, Intel Xeon).", "relaxation of the likeliest forms by B3LYP-D4 in C-PCM water, in PySCF (11 atoms): 120 s on 8 vCPUs (AMD EPYC)."]}